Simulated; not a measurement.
{"formula": "Mn(HF2)F3", "space_group": "C2/c", "property": "relaxed structure and formation energy", "method": {"name": "r²SCAN+U+rVV10 (U = 1.7 eV on Mn)", "program": "dft", "known_error": "On molecular and organic crystals with hydrogen in our tests, none with a Hubbard U, it put 14 formation energies 0.1 eV per atom below their measured enthalpies, and made volumes 5% too small, on average. Its competing phases and elements may have used any of our builds. Put on one zero, their energies agreed within 0.13 meV per atom in nine of ten, but about one magnetic run in fifty ended in another state."}, "notes": ["A learned potential took the relaxation's first steps, and DFT finished it. No distortion of lower symmetry was looked for, except any that an order of spins or orbitals brings, so the crystal may be unstable against one.", "The hull is built from a list of measured and predicted phases of these elements, in the same method. Most of those were relaxed by a learned potential and then loosely by DFT, which in a few left the potential's cell as it was.", "The energies of the metals with a U, and of O₂, F₂ and Cl₂, each have a shift that is fitted to measured formation enthalpies.", "In our tests on fluorides of Cr and Co, the method favoured the metal's higher valence by about 0.2 eV per metal atom, which bears on the energy above the hull.", "A label such as F1 counts that element's sites, in the structure's order.", "The formation energy is relative to Mn's fitted energy, H₂ molecules and F₂'s fitted energy.", "Our list of phases has no other structure of this formula, so none was compared.", "In our tests on five chlorides and bromides, the gap in r²SCAN with a U was up to 1.5 eV too narrow. We have tested no fluoride, whose gap may be several eV too narrow.", "r²SCAN+U+rVV10 can choose the wrong magnetic order, or give one to a crystal that really has none."], "caution": "Some of these results are doubtful; see the notes after them.", "values": {"formation_energy_eV_per_atom": -2.161, "energy_above_hull_meV_per_atom": 54, "band_gap_eV": 1.59, "gap_is_direct": false, "least_direct_gap_eV": 1.62, "density_g_per_cm3": 3.28, "volume_Å3_per_atom": 10.9, "magnetic_order": "ferromagnetic", "kind_of_order_is_decided_in_this_method": false, "net_moment_μB_per_formula_unit": 3.0, "dimensions_of_bonding": 1, "is_polar": false, "nearest_neighbours_Å": {"H–F": 1.14, "Mn–F": 1.75}, "neighbours": {"Mn": "6 F (2 at 1.75, 2 at 1.85 and 2 at 1.87 Å) [MnF₆ octahedron]", "H": "2 F at 1.14 Å (168° apart)", "F1": "2 Mn at 1.87 Å (136° apart)", "F2": "1 H at 1.14 Å and 1 Mn at 1.85 Å", "F3": "1 Mn at 1.75 Å"}, "shortest_distances_of_other_pairs_Å": {"Mn–Mn": 3.47}, "lowest_mixture_of_other_formulas": [{"formula": "MnF4", "space_group": "I4_1/a", "share_of_atoms": 0.714, "formation_energy_eV_per_atom": -2.435, "structure_is_from": "the Materials Project"}, {"formula": "HF", "space_group": "Cmc2_1", "share_of_atoms": 0.286, "formation_energy_eV_per_atom": -1.664, "structure_is_from": "our own calculations"}], "energy_above_that_mixture_meV_per_atom": 54}, "structure": {"cell": {"a": 8.48, "b": 5.843, "c": 6.936, "beta": 117.31}, "sites": [["Mn", "4a", 0, 0, 0], ["H", "4e", 0, 0.309, 0.25], ["F", "4e", 0, 0.8808, 0.25], ["F", "8f", 0.0495, 0.2881, 0.4326], ["F", "8f", 0.2263, 0.0577, 0.1499]], "relaxed_in": "r²SCAN+U+rVV10 (U = 1.7 eV on Mn)", "before_relaxation": {"source": "a calculated one from the Alexandria database", "space_group": "C2/c", "cell": {"a": 8.937, "b": 6.245, "c": 7.104, "beta": 116.59}, "sites": [["Mn", "4a", 0, 0, 0], ["H", "4e", 0, 0.2951, 0.25], ["F", "4e", 0, 0.8869, 0.25], ["F", "8f", 0.0386, 0.2787, 0.4278], ["F", "8f", 0.2192, 0.0443, 0.1413]]}}, "notes_on_the_results": {"notes": ["Through its 6 F, Mn shares corners with 2 Mn (Mn–F–Mn 136°).", "The strongest bonds, judged by their lengths, form chains, and the shortest contact between those is H–F at 2.55 Å. Between atoms other than H it is F–F at 2.72 Å.", "The magnetic order is undecided, since the lowest states are too close to rank with confidence.", "The gap depends on the order: in r²SCAN+U+rVV10 and on the same k-points, another state, with opposed spins and no net moment, has a gap that is 0.12 eV wider.", "Occupations of the d shells' natural orbitals, out of 1 for each spin, with U = 1.7 eV on Mn: Mn, majority 0.99 × 3, 0.43, 0.35 and minority 0.32, 0.24, 0.18, 0.17, 0.09.", "The band gap is indirect, from the zone-boundary point k = (1, 0, 0) to the zone-boundary point k = (0.5, 0.5, 0). Both edges of the gap belong to the majority spin. The least direct gap within one spin lies at the zone-boundary point k = (1, 0, 0). Here k is in the reciprocal axes of the conventional cell."]}, "run_times": {"relaxation_and_ground_state": ["The learned potential PET-OMat, first guess at the structure, which DFT may not use (14 atoms): 10 s on 4 vCPUs (AMD EPYC).", "r²SCAN+U+rVV10 single point, 5 runs (14 atoms): from 11 s (60 k-points, spin-polarised, light settings) to 39 s (60 k-points, spin-polarised) on 4 vCPUs (Intel Xeon), summing to 96 s.", "r²SCAN+U+rVV10 single point, 7 runs (spin-polarised, light settings): from 5 s to 39 s (both of those: 28 atoms, 32 k-points) on 16 vCPUs (Intel Xeon), summing to 86 s.", "r²SCAN+U+rVV10 relaxation, 6 runs (spin-polarised): from 8 s (14 atoms, 60 k-points, 2 steps) to 88 s (28 atoms, 180 k-points, 2 steps) on 16 vCPUs (Intel Xeon), summing to 3.3 min.", "r²SCAN+U+rVV10 single point with band energies, 2 runs (14 atoms, 360 k-points, spin-polarised): 17 s (bands at 131 k-points) and 19 s (bands at 23 k-points) on 16 vCPUs (Intel Xeon).", "Together these used 93 vCPU-minutes."]}}